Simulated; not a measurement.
{"formula": "YNbO4", "space_group": "C2/c", "property": "vacancy", "of": {"defect": "Y vacancy", "charge": 0}, "method": {"name": "r²SCAN supercell, relaxed in a fixed cell", "program": "dft", "known_error": "In 25 pure metals the vacancy's energy was 0.3 eV from the measured one on average and up to 1.1 eV off, and five vacancies other than O's in compounds with a gap were 0.2 to 1.1 eV too low; no alloy or metallic compound was checked, and of magnetic compounds only two oxides, whose O vacancies were 0.3 and 0.9 eV too high."}, "notes": ["It is in a supercell of 72 atoms that repeats every 10.1 Å.", "In the compound the chemical potential of Y is at most its element's, and wherever it is lower, the vacancy costs less by as much.", "Only the neutral defect was calculated, though in a crystal with a gap a charged one may cost less.", "The remaining notes are on the crystal's structure and ground state.", "In a wide-gap oxide of Ti, V, Nb, Ta, Mo or W, the gap in r²SCAN is typically 0 to 15% below the measured edge of absorption, by our tests."], "caution": "Some of these results are doubtful; see the notes after them.", "structure": {"cell": {"a": 7.084, "b": 10.984, "c": 5.093, "beta": 131.81}, "sites": [["Y", "4e", 0, 0.1284, 0.25], ["Nb", "4e", 0, 0.6081, 0.25], ["O", "8f", 0.1604, 0.2896, 0.6617], ["O", "8f", 0.2469, 0.4676, 0.2016]], "relaxed_in": "r²SCAN", "starting_structure": "a measured one from the Crystallography Open Database"}, "values": {"formation_energy_with_its_atom_put_in_its_element_eV": 15.13, "the_same_with_no_atom_moved_eV": 17.17, "element_as": "hcp Y (space group P6_3/mmc, ferromagnetic in r²SCAN, unlike the real metal; the moments lower that metal by about 40 meV per Y atom)", "change_of_net_moment_muB": 1.0}, "ground_state": {"method": "r²SCAN", "program": "dft", "energy_above_hull_meV_per_atom": 0, "magnetic_order": "none"}, "notes_on_the_results": {"notes": ["Relaxing moves the nearest atoms: 8 O by between 0.41 Å inwards and 0.22 Å outwards. That counts only the distance from the site, and the whole move is up to 1.38 Å. The distances that shorten by 0.4 Å or more, to under 3.6 Å, are 1 Nb–O from 2.47 to 2.01 Å, 1 O–O from 2.79 to 1.32 Å, 1 O–Y from 3.91 to 3.31 Å, 1 Nb–O from 4.14 to 2.99 Å, 1 O–O from 2.95 to 2.46 Å, 2 O–O from 4.17 to 3.20 Å and 1 more, which may include new bonds.", "The crystal's gap in r²SCAN is 4.14 eV, and the vacancy leaves 1.0 empty states in it, about 1.4 eV above the valence band, and 4.0 empty states in it, about 3.8 eV above the valence band. Further empty levels lie down to about 0.3 eV under the conduction band, and its filled levels lie up to about 0.1 eV above the valence band.", "Many real oxides, nitrides and halides trap a hole on one or two anions beside a cation's vacancy, and a functional without exact exchange tends to spread it. So such a vacancy's empty levels may lie much deeper in the gap, and nothing here shows that it is a shallow acceptor.", "One Nb lies 7.3 Å away, about as far as the supercell reaches, yet its bond to one O, which is 6.1 Å from the defect, goes from 1.92 to 2.03 Å. So the distortion may be that of the defect and its copies together, and a lone one's may differ. A learned potential (PET-OMat) gave DFT its first guess. It also pushed the atoms around this vacancy to look for other minima, and the lowest that it reached in that way led DFT to a higher form. Four further starting structures for DFT had a new bond between two of the vacancy's anions. One of those gave the lowest form. Also relaxed: the same site from a starting structure with bonded anions, 0.30 eV higher (its largest move is O's 1.39 Å and its shortest new contact is O–O at 1.32 Å); the same site from a starting structure with bonded anions, 0.35 eV higher (its largest move is O's 1.73 Å, its shortest new contact is O–O at 1.33 Å and its highest filled level lies about 0.4 eV above the valence band); the same site from a pushed guess, 0.52 eV higher (its largest move is O's 1.19 Å and its shortest new contact is O–O at 1.45 Å); the same site from its first guess, 1.06 eV higher."]}, "run_times": {"this_property": ["The learned potential PET-OMat, relaxations of a supercell with a vacancy (71 atoms, 1 defect position): 79 s on 16 vCPUs (Intel Xeon).", "r²SCAN relaxation in a fixed cell, 13 runs (9 k-points): from 32 s (71 atoms, 6 steps) to 3.7 min (71 atoms, spin-polarised, 17 steps) on 16 vCPUs (AMD EPYC), summing to 20 min.", "r²SCAN single point, 17 runs (71 atoms, spin-polarised): from 33 s (9 k-points) to 2.0 min (24 k-points) on 16 vCPUs, summing to 15 min.", "r²SCAN single point, 2 runs (12 atoms): 6 s (54 k-points) and 23 s (144 k-points) on 4 vCPUs (Intel Xeon).", "Together these used 9.9 vCPU-hours.", "Its runs, timed or not, include those on the perfect crystal, but not any shared ones behind its element's energy."]}}